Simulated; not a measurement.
{"material": "an amorphous solid of 80.0% TeO₂, 20.0% Li₂O by moles", "nominal_atomic_percent": {"Li": 13.33, "O": 60.0, "Te": 26.67}, "how_its_cells_were_made": "The learned potential PET-MAD-S 1.6 cooled 6 melts of about 100 atoms (starting temperature 3200 to 3800 K) at 88 to 100 K/ps, with its pressure corrected to DFT's, to 45% of their starting temperature, and then to 300 K in a few ps. VASP, in r²SCAN+rVV10 without spin, then relaxed each glass's atoms and volume at 0 K. Springs kept the hot anions from pairing. So fast a quench leaves more disorder than a real glass has, and the composition may really crystallise or unmix.", "cells": 6, "density": {"method": "The volume that VASP's r²SCAN+rVV10 gave after the learned potential's quench.", "known_error": "It was 4% from the measured density (root mean square) in 45 oxide glasses and dense films.", "g_per_cm3": 4.95}, "thermal_conductivity": {"method": "Calculated by the harmonic theory of Allen and Feldman, in r²SCAN+rVV10 without spin, by our plane-wave PAW DFT code. That relaxed each cell's atoms again at its volume, to 0.003 eV/Å, and found its force constants by perturbation theory, at 500 eV and Γ. They were interpolated to 4×4×4 wavevectors, with the long-ranged forces of the Born charges. A mode's diffusivity sums its couplings to the others by the heat flux, and we gave that sum's delta function a Gaussian's standard deviation of 0.96 to 1 meV, which is four spacings of the lower half of the modes. The modes have Bose–Einstein statistics, and the structure is frozen at every temperature. Anharmonicity, the long free paths of sound waves, any electrons' heat and a film's interfaces are left out.", "known_error": "It usually reads low, and it failed its check on films. For about 55 bulk oxide glasses at room temperature, it gave a median 0.8 of the measured value, and 0.65 to 1.1 for eight in ten. About a quarter of those were measured as diffusivities, which we multiplied by our own heat capacities. For 19 oxide and nitride films the median was 0.8 too, but that range was 0.5 to 1.6, and it predicted the changes between one laboratory's films no better than assuming none. In–Zn and In–Ga–Zn oxides read 0.45 to 0.75, and no oxide of Hf or Zr could be checked. Other temperatures are nearly unchecked, and the cold values can be much lower still, as Si₃N₄'s was at 100 K.", "numerical_tests": "In tests on three to fourteen oxide cells each, other k-points, a higher cutoff or HSE06 moved the value at 300 K by under 2%. Twice the atoms moved Al₂O₃'s by 2%, and SiO₂'s by −1 ± 8%. VASP's force constants, with our own sum, agreed within 3% in two cells.", "cautions": ["Some of these results are doubtful; see the notes after them."], "at_300_k_w_per_m_k": 0.515, "its_standard_error_over_the_cells": 0.01, "by_cell_at_300_k_w_per_m_k": {"1": 0.52, "2": 0.476, "3": 0.472, "4": 0.523, "5": 0.562, "6": 0.535}, "thermal_diffusivity_at_300_k_mm2_per_s": 0.239, "by_temperature_w_per_m_k": {"100 K": 0.289, "150 K": 0.377, "200 K": 0.439, "250 K": 0.483, "300 K": 0.515, "400 K": 0.554, "500 K": 0.576, "600 K": 0.589}, "notes_on_the_results": {"cautions": ["In cell 6, some interpolated modes away from Γ are imaginary, and are left out."]}}, "minimum_thermal_conductivity": {"method": "Cahill and Pohl's formula, for comparison, with the speeds of sound from Voigt's averages of VASP's r²SCAN+rVV10 elastic constants. For those a learned potential proposed how the ions follow a strain.", "known_error": "For about 75 oxides and nitrides, the value at 300 K was a median 1.0 times the measured one, and 0.7 to 1.6 for eight in ten. Such cells' Young's moduli average about a fifth under the measured ones, so the speeds are probably a tenth low.", "longitudinal_and_transverse_speeds_km_per_s": [3.1, 1.69], "at_300_k_w_per_m_k": 0.57, "at_high_temperature_w_per_m_k": 0.59}, "thermodynamics": {"method": "Our harmonic sums over the same r²SCAN+rVV10 modes of our DFT code, at constant volume.", "known_error": "They weren't checked against measurements. They leave out anharmonicity, expansion, the glass transition and the configurational entropy.", "heat_capacity_j_per_g_k": {"100 K": 0.205, "150 K": 0.289, "200 K": 0.353, "250 K": 0.4, "300 K": 0.435, "400 K": 0.479, "500 K": 0.504, "600 K": 0.519}, "vibrational_entropy_at_300_k_j_per_k_and_mole_of_atoms": 23.1, "zero_point_energy_mev_per_atom": 63.4}, "vibrations": {"method": "Our sums over the same harmonic r²SCAN+rVV10 modes and Allen–Feldman diffusivities of our DFT code, with the cells pooled. A participation ratio is 1 where all atoms share a mode's energy equally.", "known_error": "They weren't checked against measurements. In four cells of various glasses, VASP's wavenumbers agreed within about 5 cm⁻¹ (root mean square). So small a cell describes the lowest band poorly, and overstates a localised mode's participation ratio.", "columns": ["per cent of the modes", "their mean diffusivity in mm²/s", "per cent of the conductivity at 300 K", "their mean participation ratio at Γ", "per cent of the infrared intensity at Γ, by the Born charges of every cell"], "by_wavenumber_per_cm": {"0 to 50": [4.6, 0.514, 12.7, 0.25, 0.6], "50 to 100": [10.7, 0.324, 18.4, 0.28, 2.0], "100 to 150": [9.6, 0.237, 11.9, 0.32, 3.2], "150 to 200": [8.5, 0.207, 8.9, 0.36, 4.2], "200 to 250": [8.5, 0.215, 8.9, 0.35, 7.6], "250 to 300": [8.3, 0.237, 9.1, 0.35, 8.1], "300 to 350": [7.8, 0.235, 8.1, 0.34, 9.2], "350 to 400": [6.8, 0.209, 5.9, 0.28, 7.8], "400 to 450": [6.0, 0.165, 3.8, 0.19, 7.2], "450 to 500": [4.9, 0.127, 2.2, 0.13, 6.2], "500 to 550": [3.7, 0.104, 1.3, 0.1, 6.2], "550 to 600": [3.5, 0.17, 1.8, 0.11, 10.0], "600 to 650": [3.7, 0.227, 2.3, 0.14, 9.2], "650 to 700": [3.6, 0.226, 1.9, 0.17, 7.3], "700 to 750": [3.5, 0.209, 1.6, 0.16, 5.8], "750 to 800": [4.3, 0.12, 1.0, 0.09, 3.6], "800 to 850": [1.8, 0.061, 0.2, 0.04, 1.6], "850 to 900": [0.3, 0.015, 0.0, 0.02, 0.3]}}, "dielectric_response": {"method": "Perturbation theory in r²SCAN+rVV10 by our DFT code, on a shifted 2×2×2 mesh, with the ions' part from the harmonic modes at Γ. One soft mode can dominate that part in a cell, so these are medians over every cell.", "known_error": "These weren't themselves checked against measurements. In 356 oxide cells both constants were a median 2% above those of a method in VASP, whose static constant erred by about 25% against measured oxides. That one was 1.6 to 1.8 times too high for five of nine films with much La or Zr, and only 0.4 to 0.6 of the four highest measured constants, those of Nb₂O₅, SrTa₂O₆, LaLuO₃ and a bismuth borate.", "electronic_dielectric_constant": 4.07, "static_dielectric_constant": 21.1, "mean_born_charges_e": {"Li": 1.15, "O": -2.01, "Te": 3.96}}, "run_times": ["r²SCAN+rVV10 relaxation, perturbation theory with a field and Allen–Feldman sums in our DFT code, 6 runs (96 to 102 atoms): 592 to 769 s each on 16 vCPUs (AMD EPYC)."]}